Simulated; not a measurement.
{"formula": "Th(TeO3)2", "space_group": "P2_1/c", "property": "effective masses", "method": {"name": "r²SCAN without spin–orbit coupling or phonons, as the bare bands' conductivity masses, averaged over each edge's carriers at 300 K", "program": "The DFT code and BoltzTraP2 26.3.1"}, "notes": ["A carrier's mass is the harmonic mean over directions.", "The distance to the next band is the least at one k-point, among the states within 0.1 eV of the edge.", "In reality an actinide's 5f bands are much changed by spin–orbit coupling and by correlation, which are left out, so the figures for any edge that is made of them are only a rough guide.", "Coordinates of k are in the reciprocal axes of the conventional cell.", "The remaining notes are on the crystal's structure and ground state.", "The gap in r²SCAN is typically 20 to 30% too narrow, by our tests."], "caution": "Some of these results are doubtful; see the notes after them.", "values": {"electron_mass_mₑ": 2.4, "electron_masses_by_direction_mₑ": {"at 2° from [10−1]": 1.8, "along b": 2.2, "at 14° from [101]": 4.4}, "electron_density_of_states_mass_mₑ": 3.3, "effective_density_of_conduction_states_at_300_K_per_cm3": 1.5e+20, "conduction_bottom_at": "near k = (0.25, 0, −0.05)", "distance_to_the_next_conduction_band_eV": 0.0, "hole_mass_mₑ": 6.4, "hole_masses_by_direction_mₑ": {"at 10° from c": 5.1, "along b": 5.8, "at 10° from the normal to the bc plane": 10}, "hole_density_of_states_mass_mₑ": 9.0, "effective_density_of_valence_states_at_300_K_per_cm3": 6.7e+20, "valence_top_at": "Γ", "distance_to_the_next_valence_band_eV": 0.0}, "structure": {"cell": {"a": 7.228, "b": 11.294, "c": 8.701, "beta": 124.44}, "sites": [["Th", "4e", 0.2497, 0.0928, 0.0086], ["Te", "4e", 0.2231, 0.074, 0.4576], ["Te", "4e", 0.3014, 0.7222, 0.5654], ["O", "4e", 0.0306, 0.0194, 0.707], ["O", "4e", 0.0716, 0.2192, 0.3967], ["O", "4e", 0.1147, 0.5979, 0.5473], ["O", "4e", 0.3468, 0.0984, 0.3182], ["O", "4e", 0.4625, 0.7478, 0.3205], ["O", "4e", 0.4926, 0.5994, 0.5838]], "relaxed_in": "r²SCAN", "starting_structure": "a calculated one from the Materials Project"}, "ground_state": {"method": "r²SCAN", "program": "dft", "energy_above_hull_meV_per_atom": 0, "magnetic_order": "none"}, "notes_on_the_results": {"notes": ["With spin–orbit coupling the valence top is at the zone-boundary point k = (0, 0.5, 0.5), so the holes' masses may differ from these."], "on_the_method": {"known_error": "We have no test on bands as narrow as its holes', whose masses depend strongly on the functional, and whose real carriers often hop as small polarons."}}, "run_times": {"this_property": ["r²SCAN single point with band energies, 5 runs (36 atoms, 20 k-points): from 18 s (bands at 32 k-points) to 2.5 min (bands at 320 k-points) on 16 vCPUs (AMD EPYC), summing to 6.7 min.", "r²SCAN single point with band energies (36 atoms, 20 k-points, bands at 1 k-point): 38 s on 4 vCPUs (AMD EPYC).", "BoltzTraP2, band interpolation and Boltzmann transport (36 atoms, 11 bands, 464 irreducible k-points): 6 s on 4 vCPUs (Intel Xeon).", "Together these used 1.8 vCPU-hours."]}}